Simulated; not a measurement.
{"formula": "RbLiPaCl6", "space_group": "P-31c", "property": "effective masses", "method": {"name": "r²SCAN+rVV10 without spin–orbit coupling or phonons, as the bare bands' conductivity masses, averaged over each edge's carriers at 300 K", "program": "The DFT code and BoltzTraP2 26.3.1"}, "notes": ["A carrier's mass is the harmonic mean over directions.", "The distance to the next band is the least at one k-point, among the states within 0.1 eV of the edge.", "A density-of-states mass is that of one band with both spins which would hold as many carriers.", "Spin–orbit coupling splits a degenerate valence top, and can make the holes' density-of-states mass lighter.", "The moments are held in their order, which a real crystal may have lost at 300 K. Another order, even of nearly the same energy, can halve or double a heavy mass.", "Values are capped at 50 mₑ. A heavier mass is only rough, and the interpolation's noise can make it far too light.", "In reality an actinide's 5f bands are much changed by spin–orbit coupling and by correlation, which are left out, so the figures for any edge that is made of them are only a rough guide.", "Coordinates of k are in the reciprocal axes of the conventional cell.", "The remaining notes are on the crystal's structure and ground state.", "Few compounds of Pa have been made, so a missing competing phase is likelier than usual.", "A partly filled 5f shell has several states in r²SCAN, and a calculation can end in one that is up to 0.1 eV per atom above the lowest, with another gap and another ranking of the magnetic orders.", "r²SCAN puts the filled 5f levels of protactinium too high and the empty ones too low, so the real gap may be much wider than r²SCAN's, as it was by 1.5 to 2 eV in our tests of three dioxides.", "With spin–orbit coupling a gap in r²SCAN+rVV10 is usually too narrow, so it needn't be nearer the real one than the gap without.", "r²SCAN+rVV10 can choose the wrong magnetic order, or give one to a crystal that really has none."], "caution": "Some of these results are doubtful; see the notes after them.", "values": {"electron_mass_mₑ": "over 50", "electron_masses_by_direction_mₑ": {"in the ab plane": "over 50", "along c": "over 50"}, "electron_density_of_states_mass_mₑ": 28, "effective_density_of_conduction_states_at_300_K_per_cm3": 3.6e+21, "conduction_bottom_at": "near k = (0.47, −0.24, 0.03)", "distance_to_the_next_conduction_band_of_its_spin_eV": 0.0, "distance_to_the_conduction_bottom_of_the_other_spin_eV": 0.34, "hole_mass_mₑ": "over 50", "hole_masses_by_direction_mₑ": {"in the ab plane": "over 50", "along c": "over 50"}, "hole_density_of_states_mass_mₑ": 26, "effective_density_of_valence_states_at_300_K_per_cm3": 3.4e+21, "valence_top_at": "M", "distance_to_the_next_valence_band_of_its_spin_eV": 0.0, "distance_to_the_valence_top_of_the_other_spin_eV": "over 3"}, "structure": {"cell": {"a": 6.743, "c": 14.325}, "sites": [["Rb", "2b", 0, 0, 0], ["Li", "2c", "1/3", "2/3", 0.25], ["Pa", "2d", "2/3", "1/3", 0.25], ["Cl", "12i", 0.0082, 0.3714, 0.1451]], "relaxed_in": "r²SCAN+rVV10", "starting_structure": "a calculated one from the Alexandria database"}, "ground_state": {"method": "r²SCAN+rVV10", "program": "dft", "energy_above_hull_meV_per_atom": 22, "magnetic_order": "ferromagnetic", "kind_of_order_is_decided_in_this_method": false}, "notes_on_the_results": {"notes": ["The conduction band comes within 0.02 eV of its bottom at M too.", "Electrons, whose edge lies at a point near k = (0.47, −0.24, 0.03): 89 mₑ in the ab plane and 350 along c, with a harmonic mean of 120. Their band comes within 0.02 eV of that edge at M, where the gap counts as direct. Their density-of-states mass, that of one band with both spins which would hold as many carriers as all their valleys do, is 27.6 mₑ. At the edge's own wavevector, the next band of its spin lies 0.01 eV higher. Among the states within 0.1 eV of the edge, that vertical distance falls to zero. The other spin's edge lies about 0.34 eV higher.", "Holes, whose edge lies at M: 17000 mₑ in the ab plane and 8800 along c, with a harmonic mean of 13000. Their density-of-states mass, that of one band with both spins which would hold as many carriers as all their valleys do, is 26.4 mₑ. Two bands of one spin meet at the edge, to within 5 meV. The other spin's edge lies about 3.21 eV lower.", "HSE06 puts the conduction bottom near k = (0.5, −0.22, 0.11), so the electrons' masses may differ from these.", "HSE06 puts the valence top near k = (0.5, −0.22, 0.11), so the holes' masses may differ from these.", "The gap of these bands, 1.35 eV, is well under HSE06's, 3.46, so their edges may be other states than the real ones, or have other shapes.", "The interpolation failed our checks on a uniform k-mesh of 108 points, so these masses are from one of 324, with any finer points near the band edges.", "The remaining notes are on the crystal's structure and ground state.", "The ground state's moments on protactinium are the spins alone, without the orbital moments that spin–orbit coupling brings. The real moments on protactinium, and their order, may be quite different, or they may vanish.", "The magnetic order is undecided, since the lowest states are too close to rank with confidence."], "on_the_method": {"known_error": "We have no test on magnets or on bands as narrow as its electrons' and holes', whose masses depend strongly on the functional, and whose real carriers often hop as small polarons."}}, "run_times": {"this_property": ["r²SCAN+rVV10 single point with band energies, 10 runs (18 atoms, 75 k-points, spin-polarised): from 8 s (bands at 17 k-points) to 95 s (bands at 320 k-points) on 16 vCPUs, summing to 7.2 min.", "BoltzTraP2, band interpolation and Boltzmann transport, 2 runs (18 atoms, 20 bands): 5 s (17 irreducible k-points) and 6 s (66 irreducible k-points) on 4 vCPUs.", "Together these used 1.9 vCPU-hours."]}}